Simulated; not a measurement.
{"formula": "AcBeGeH", "space_group": "P3m1", "property": "effective masses", "method": {"name": "r²SCAN without spin–orbit coupling or phonons, as the bare bands' conductivity masses, averaged over each edge's carriers at 300 K", "program": "The DFT code and BoltzTraP2 26.3.1", "known_error": "In our tests against HSE06 with spin–orbit coupling, r²SCAN's mean masses were 8% off for the electrons of 12 semiconductors and 13% off for the holes of nine, which were mostly too light."}, "notes": ["A carrier's mass is the harmonic mean over directions.", "The distance to the next band is the least at one k-point, among the states within 0.1 eV of the edge.", "Spin–orbit coupling on its heavy atoms can change the masses markedly.", "Spin–orbit coupling splits a degenerate valence top, and can make the holes' density-of-states mass lighter.", "Coordinates of k are in the reciprocal axes of the conventional cell.", "The remaining notes are on the crystal's structure and ground state.", "With spin–orbit coupling a gap in r²SCAN is usually too narrow, so it needn't be nearer the real one than the gap without."], "structure": {"cell": {"a": 4.192, "c": 4.604}, "sites": [["Ac", "1a", 0, 0, 0], ["Be", "1b", "1/3", "2/3", 0.4524], ["Ge", "1c", "2/3", "1/3", 0.524], ["H", "1b", "1/3", "2/3", 0.1268]], "relaxed_in": "r²SCAN", "starting_structure": "a calculated one from the Alexandria database"}, "values": {"electron_mass_mₑ": 0.72, "electron_masses_by_direction_mₑ": {"in the ab plane": 0.9, "along c": 0.52}, "electron_density_of_states_mass_mₑ": 3.7, "effective_density_of_conduction_states_at_300_K_per_cm3": 1.8e+20, "conduction_bottom_at": "near k = (0.46, 0.08, 0)", "distance_to_the_next_conduction_band_eV": 1.65, "hole_mass_mₑ": 0.29, "hole_masses_by_direction_mₑ": {"in the ab plane": 0.22, "along c": 0.75}, "hole_density_of_states_mass_mₑ": 0.49, "effective_density_of_valence_states_at_300_K_per_cm3": 8.5e+18, "valence_top_at": "A", "distance_to_the_next_valence_band_eV": 0.0}, "ground_state": {"method": "r²SCAN", "program": "dft", "energy_above_hull_meV_per_atom": 0, "magnetic_order": "none"}, "notes_on_the_results": {"notes": ["Two bands meet at the valence top, to within 5 meV.", "The remaining notes are on the crystal's structure and ground state.", "At its size, the gap in r²SCAN is typically 20 to 40% too narrow, by our tests, and can be under half the real one."]}, "run_times": {"this_property": ["r²SCAN single point with band energies, 5 runs (4 atoms, 448 k-points): from 9 s (bands at 102 k-points) to 19 s (bands at 281 k-points) on 4 vCPUs (AMD EPYC), summing to 76 s.", "BoltzTraP2, band interpolation and Boltzmann transport (4 atoms, 4 bands, 606 irreducible k-points): 11 s on 4 vCPUs (AMD EPYC).", "Together these used 5.8 vCPU-minutes."]}}